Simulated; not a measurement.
{"series": "C on N's site in different crystals, at a charge of −1, as a scatterer of heat", "what_changes": "the host, in order of its own conductivity", "about": "These values are gathered from the members' own records, and the series may have further members that aren't given here. A pair of members is compared in the methods that have both. The methods disagree on it if two put it in opposite orders, each by more than any stated margin, and it's otherwise too close to tell if one is within that margin. Signs are counted likewise. A percentage is null where the mean size is within the margin. Agreement between methods doesn't show that they're right.", "quantities": [{"quantity": "the thermal resistivity that 1e20 defects per cm³ add at 300 K, in m K/kW", "methods_and_checks": ["Each value is from VASP's force constants in that method, our T-matrix for one defect, and phono3py's Boltzmann equation, with our own sum over the three lowest branches. HSE06 and PBEsol take part of their force constants from r²SCAN, so the three aren't independent. Scattering by free carriers is left out, and for dopants that give them the measured added resistivity is typically four times r²SCAN's. For other impurities r²SCAN's is typically off by a factor of 1.6, either way. Both missed our pass mark of 1.5. Defects nearly always lower the conductivity, so the tally of signs says little here."], "members": [{"member": "β-Si3N4", "note": "It's at 2c (0.3333, 0.6667, 0.25). Our conductivity of pure β-Si3N4 is 1.5 to 2 times the measured one.", "r²SCAN": 0.632, "HSE06": 0.669, "PBEsol": 0.867}, {"member": "AlN", "r²SCAN": 0.41, "HSE06": 0.417, "PBEsol": 0.516}, {"member": "cubic BN", "r²SCAN": 0.0263, "HSE06": 0.0221, "PBEsol": 0.024}], "agreement": {"all methods": {"on_each_member's_sign": {"agree": 3, "disagree": 0}, "on_each_pair's_order": {"agree": 3, "disagree": 0}}, "HSE06 against r²SCAN": {"on_each_member's_sign": {"agree": 3, "disagree": 0}, "on_each_pair's_order": {"agree": 3, "disagree": 0}, "mean_difference": 0.0133, "mean_absolute_difference_as_percent_of_the_mean_size": 4.5, "mean_absolute_difference_in_changes_between_members_as_percent_of_their_mean_size": 6.8}, "PBEsol against r²SCAN": {"on_each_member's_sign": {"agree": 3, "disagree": 0}, "on_each_pair's_order": {"agree": 3, "disagree": 0}, "mean_difference": 0.113, "mean_absolute_difference_as_percent_of_the_mean_size": 32.1, "mean_absolute_difference_in_changes_between_members_as_percent_of_their_mean_size": 39.2}}}, {"quantity": "the fall in the conductivity, as a mean over directions, at 300 K with 1e20 defects per cm³, in per cent", "methods_and_checks": ["Each value is from VASP's force constants in that method, our T-matrix for one defect, and phono3py's Boltzmann equation, with our own sum over the three lowest branches. HSE06 and PBEsol take part of their force constants from r²SCAN, so the three aren't independent. Scattering by free carriers is left out, and for dopants that give them the measured added resistivity is typically four times r²SCAN's. For other impurities r²SCAN's is typically off by a factor of 1.6, either way. Both missed our pass mark of 1.5. Defects nearly always lower the conductivity, so the tally of signs says little here."], "members": [{"member": "β-Si3N4", "note": "It's at 2c (0.3333, 0.6667, 0.25). Our conductivity of pure β-Si3N4 is 1.5 to 2 times the measured one.", "r²SCAN": 11.6, "HSE06": 12.2, "PBEsol": 12.5}, {"member": "AlN", "r²SCAN": 12.2, "HSE06": 12.2, "PBEsol": 13.7}, {"member": "cubic BN", "r²SCAN": 2.0, "HSE06": 1.9, "PBEsol": 2.0}], "agreement": {"margin": 1.0, "all methods": {"on_each_member's_sign": {"agree": 3, "disagree": 0}, "on_each_pair's_order": {"agree": 2, "disagree": 0, "too_close_to_tell": 1}}, "HSE06 against r²SCAN": {"on_each_member's_sign": {"agree": 3, "disagree": 0}, "on_each_pair's_order": {"agree": 2, "disagree": 0, "too_close_to_tell": 1}, "mean_difference": 0.167, "mean_absolute_difference_as_percent_of_the_mean_size": 2.7, "mean_absolute_difference_in_changes_between_members_as_percent_of_their_mean_size": 6.9}, "PBEsol against r²SCAN": {"on_each_member's_sign": {"agree": 3, "disagree": 0}, "on_each_pair's_order": {"agree": 2, "disagree": 0, "too_close_to_tell": 1}, "mean_difference": 0.8, "mean_absolute_difference_as_percent_of_the_mean_size": 9.3, "mean_absolute_difference_in_changes_between_members_as_percent_of_their_mean_size": 14.7}}}, {"quantity": "the guest's mean stiffness against being moved alone, as a change in per cent from that of the atom that it replaces", "methods_and_checks": ["Each value is from VASP's force constants in that method, our T-matrix for one defect, and phono3py's Boltzmann equation, with our own sum over the three lowest branches. HSE06 and PBEsol take part of their force constants from r²SCAN, so the three aren't independent. Scattering by free carriers is left out, and for dopants that give them the measured added resistivity is typically four times r²SCAN's. For other impurities r²SCAN's is typically off by a factor of 1.6, either way. Both missed our pass mark of 1.5."], "members": [{"member": "β-Si3N4", "note": "It's at 2c (0.3333, 0.6667, 0.25). Our conductivity of pure β-Si3N4 is 1.5 to 2 times the measured one.", "r²SCAN": 14.0, "HSE06": 13.0, "PBEsol": 14.0}, {"member": "AlN", "r²SCAN": 19.0, "HSE06": 19.0, "PBEsol": 19.0}, {"member": "cubic BN", "r²SCAN": 19.0, "HSE06": 16.0, "PBEsol": 17.0}], "agreement": {"margin": 2.0, "all methods": {"on_each_member's_sign": {"agree": 3, "disagree": 0}, "on_each_pair's_order": {"agree": 2, "disagree": 0, "too_close_to_tell": 1}}, "HSE06 against r²SCAN": {"on_each_member's_sign": {"agree": 3, "disagree": 0}, "on_each_pair's_order": {"agree": 2, "disagree": 0, "too_close_to_tell": 1}, "mean_difference": -1.33, "mean_absolute_difference_as_percent_of_the_mean_size": 7.7, "mean_absolute_difference_in_changes_between_members_as_percent_of_their_mean_size": 60.0}, "PBEsol against r²SCAN": {"on_each_member's_sign": {"agree": 3, "disagree": 0}, "on_each_pair's_order": {"agree": 2, "disagree": 0, "too_close_to_tell": 1}, "mean_difference": -0.667, "mean_absolute_difference_as_percent_of_the_mean_size": 3.8, "mean_absolute_difference_in_changes_between_members_as_percent_of_their_mean_size": 40.0}}}]}